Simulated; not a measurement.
{"formula": "Sr2VMoO6", "space_group": "Fmm2", "property": "relaxed structure and formation energy", "method": {"name": "r²SCAN+U (U = 1 eV on V and 2.7 eV on Mo)", "program": "our DFT code", "known_error": "On oxides and halides with a U in our tests, it missed measured formation enthalpies by 0.03 eV per atom and volumes by 1% on average. Its competing phases and elements may have used any of our builds. Put on one zero, their energies agreed within 0.13 meV per atom in nine of ten, but about one magnetic run in fifty ended in another state."}, "notes": ["A learned potential took the relaxation's first steps, and DFT finished it. No distortion of lower symmetry was looked for, except any that an order of spins or orbitals brings, so the crystal may be unstable against one.", "The hull is built from a list of measured and predicted phases of these elements, in the same method. Most of those were relaxed by a learned potential and then loosely by DFT, which in a few left the potential's cell as it was.", "The energies of the metals with a U, and of O₂, F₂ and Cl₂, each have a shift that is fitted to measured formation enthalpies.", "A label such as Sr1 counts that element's sites, in the structure's order.", "The formation energy is relative to fcc Sr (ferromagnetic in r²SCAN, unlike the real metal; the moments lower that metal by about 8 meV per Sr atom), V's fitted energy, Mo's fitted energy and O₂'s fitted energy.", "The relaxed crystal is itself among the listed phases, one from the Materials Project.", "In r²SCAN+U, our DFT code puts Mo₂O₃, of which our lists have no measured sample, 0.2 eV per Mo below a mixture of Mo and MoO₂, with the metal at its fitted energy. VASP, whose U acts on other orbitals, puts it 0.1 eV above. So the energy of a reaction in which trivalent Mo changes its valence is unsure by a few tenths of an eV per Mo, which can bear on the energy above the hull. The U also works against Mo–Mo bonds, and removes the pairs of MoO₂'s measured structure.", "Its gap is called direct or indirect in the zone of the magnetic cell, which is twice as large as the crystal's primitive cell and folds its bands.", "The gap in r²SCAN+U may be too narrow, but a U on Mo or W can also open a gap in a crystal that is really a metal.", "r²SCAN+U can choose the wrong magnetic order, or give one to a crystal that really has none."], "caution": "Some of these results are doubtful; see the notes after them.", "values": {"formation_energy_eV_per_atom": -2.791, "energy_above_hull_meV_per_atom": 16, "band_gap_eV": 0.76, "gap_is_direct": false, "least_direct_gap_eV": 0.79, "density_g_per_cm3": 5.68, "volume_Å3_per_atom": 12.23, "magnetic_order": "antiferromagnetic", "kind_of_order_is_decided_in_this_method": true, "net_moment_μB_per_formula_unit": 0.0, "dimensions_of_bonding": 3, "is_polar": true, "nearest_neighbours_Å": {"V–O": 1.88, "Mo–O": 1.9, "Sr–O": 2.68}, "neighbours": {"Sr1 and Sr2": "12 O at 2.68 to 2.90 Å [SrO₁₂ cuboctahedron]", "V1": "6 O at 1.95 to 2.05 Å [VO₆ octahedron]", "V2": "6 O at 1.88 to 1.98 Å [VO₆ octahedron]", "Mo1": "6 O (2 at 1.96, 2 at 1.99 and 2 at 2.03 Å) [MoO₆ octahedron]", "Mo2": "6 O (2 at 1.90, 2 at 1.98 and 2 at 1.99 Å) [MoO₆ octahedron]", "O1, O2, O3 and O4": "1 V at 1.95 to 1.97 Å, 1 Mo at 1.99 Å (V–O–Mo 180°) and 4 Sr at 2.78 Å", "O5 and O7": "2 V at 1.88 to 2.05 Å (180° apart) and 4 Sr at 2.68 to 2.69 Å", "O6 and O8": "2 Mo at 1.90 to 2.03 Å (180° apart) and 4 Sr at 2.89 to 2.90 Å"}, "shortest_distances_of_other_pairs_Å": {"Sr–V": 3.33, "Sr–Mo": 3.5, "Sr–Sr": 3.66, "V–V": 3.93, "Mo–Mo": 3.93, "V–Mo": 3.94}, "lowest_mixture_of_other_formulas": [{"formula": "Sr3V2O8", "space_group": "R-3m", "share_of_atoms": 0.65, "formation_energy_eV_per_atom": -3.057, "structure_is_from": "the Materials Project"}, {"formula": "SrMoO3", "space_group": "P-1", "share_of_atoms": 0.25, "formation_energy_eV_per_atom": -2.637, "structure_is_from": "the Materials Project"}, {"formula": "Mo2O3", "space_group": "R-3c", "share_of_atoms": 0.083, "formation_energy_eV_per_atom": -1.926, "structure_is_from": "OQMD"}, {"formula": "Mo", "share_of_atoms": 0.017}], "energy_above_that_mixture_meV_per_atom": 16}, "structure": {"cell": {"a": 7.863, "b": 7.872, "c": 15.805}, "sites": [["Sr", "8b", 0.25, 0.25, 0], ["Sr", "8b", 0.25, 0.25, 0.2316], ["V", "4a", 0, 0, 0.1153], ["V", "4a", 0, 0, 0.6158], ["Mo", "4a", 0, 0, 0.3657], ["Mo", "4a", 0, 0, 0.8658], ["O", "4a", 0, 0, 0.2399], ["O", "4a", 0, 0, 0.4915], ["O", "4a", 0, 0, 0.7402], ["O", "4a", 0, 0, 0.9917], ["O", "8c", 0, 0.2487, 0.1156], ["O", "8c", 0, 0.249, 0.3659], ["O", "8d", 0.2388, 0, 0.6161], ["O", "8d", 0.2415, 0, 0.8655]], "relaxed_in": "r²SCAN+U (U = 1 eV on V and 2.7 eV on Mo)", "before_relaxation": {"source": "a calculated one from the Materials Project", "space_group": "Fmm2", "cell": {"a": 7.991, "b": 8.037, "c": 16.058}, "sites": [["Sr", "8b", 0.25, 0.25, 0], ["Sr", "8b", 0.25, 0.25, 0.2301], ["V", "4a", 0, 0, 0.1148], ["V", "4a", 0, 0, 0.6148], ["Mo", "4a", 0, 0, 0.365], ["Mo", "4a", 0, 0, 0.8651], ["O", "4a", 0, 0, 0.2395], ["O", "4a", 0, 0, 0.4909], ["O", "4a", 0, 0, 0.7393], ["O", "4a", 0, 0, 0.9907], ["O", "8c", 0, 0.2496, 0.115], ["O", "8c", 0, 0.2496, 0.3652], ["O", "8d", 0.237, 0, 0.6152], ["O", "8d", 0.24, 0, 0.8649]]}}, "notes_on_the_results": {"notes": ["Through its 12 O, each Sr shares faces with 6 Sr, 4 V and 4 Mo, and corners with 12 Sr. Through its 6 O, each V shares faces with 8 Sr, and corners with 4 V (V–O–V 180°) and 2 Mo. Through its 6 O, each Mo shares faces with 8 Sr, and corners with 2 V and 4 Mo (Mo–O–Mo 180°).", "Another structure of this formula, one built by analogy with a form of Sr₂MnMoO₆, in space group I4/m, lies 8 meV per atom below the crystal. That structure has a formation energy of −2.799 eV per atom and 12.2 Å³ per atom, and is listed with 10 atoms in its primitive cell. On its own mesh of k-points, that structure's gap is 0.7 eV in r²SCAN+U (a full calculation may find another magnetic order, and a gap that differs by about 1 eV).", "The lowest calculated mixture of competing phases rests on the fitted energy of Mo, with which that metal's compounds are usually off by 0.1 eV for each of its atoms, and seldom by over 0.3. Alloys and other metal-rich compounds of Mo are left out in r²SCAN+U, and one of them might lower the mixture.", "Occupations of the d shells' natural orbitals, out of 1 for each spin, with U = 2.7 eV on Mo and 1 eV on V: V1, majority 0.91, 0.89, 0.28, 0.23, 0.22 and minority 0.24, 0.21, 0.14, 0.11 × 2; V2, majority 0.95, 0.34, 0.30, 0.27, 0.26 and minority 0.30, 0.27, 0.22, 0.21, 0.14; Mo1, majority 0.93, 0.89, 0.40, 0.36, 0.33 and minority 0.33, 0.31, 0.25, 0.23, 0.21; Mo2, majority 0.93, 0.42 × 2, 0.38, 0.36 and minority 0.36, 0.35, 0.34 × 2, 0.25.", "The electrons with a U may settle in several states, and this is the lowest that a search found in this cell."]}, "run_times": {"relaxation_and_ground_state": ["Our DFT code, r²SCAN+U single point, 31 runs: from 14 s (20 atoms, 75 k-points, light settings) to 3.0 min (40 atoms, 32 k-points, spin-polarised, light settings) on 4 vCPUs, summing to 28 min.", "Our DFT code, r²SCAN+U single point, 17 runs (40 atoms, spin-polarised, light settings): from 14 s (32 k-points) to 45 s (36 k-points) on 16 vCPUs, summing to 7.2 min.", "Our DFT code, r²SCAN+U search for the lowest filling of the orbitals, 2 runs (spin-polarised, light settings): 22 s (40 atoms, 6 k-points) and 3.1 min (20 atoms, 9 k-points) on 4 vCPUs.", "Our DFT code, r²SCAN+U relaxation, 6 runs (spin-polarised): from 95 s (20 atoms, 72 k-points, 9 steps) to 5.0 min (40 atoms, 36 k-points, 11 steps) on 4 vCPUs, summing to 16 min.", "Our DFT code, r²SCAN+U relaxation, 2 runs (spin-polarised, 2 steps): 24 s (20 atoms, 147 k-points) and 72 s (40 atoms, 96 k-points) on 16 vCPUs.", "Our DFT code, r²SCAN+U relaxation (40 atoms, 96 k-points, spin-polarised, 2 steps): 5 s on one H100 GPU.", "Our DFT code, r²SCAN+U single point with band energies, 2 runs (40 atoms, 96 k-points, spin-polarised): 1.8 min (bands at 77 k-points) and 1.9 min (bands at 25 k-points) on 16 vCPUs.", "Our DFT code, r²SCAN+U single point with band energies (40 atoms, 96 k-points, bands at 10 k-points, spin-polarised): 1.8 min on 4 vCPUs (AMD EPYC 9R45).", "Together these used 6.6 vCPU-hours and 5 s of an H100."]}}